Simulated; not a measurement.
{"formula": "Y3In5O12", "space_group": "Ia-3d", "property": "elastic stiffness", "method": {"name": "r²SCAN, from the stresses under strains of about 1% with the atoms relaxed, at 0 K", "program": "dft", "known_error": "In our tests of r²SCAN on semiconductors and insulators without moments, the bulk modulus was typically 6% from the measured one (167 crystals), and the shear modulus 4%, mostly too high (57)."}, "notes": ["The constants are the independent ones, in Voigt's notation.", "The first three moduli are a polycrystal's, as Hill's means of Reuss's and Voigt's bounds, and they give the sound speeds and the Debye temperature. The hydrostatic bulk modulus is a single crystal's, in the limit of zero pressure. The minimum conductivity is Cahill's estimate of what vibrations alone would carry in the same solid fully disordered, at high temperature, and isn't the crystal's.", "An elastically stable crystal can still have unstable vibrations.", "The remaining notes are on the crystal's structure and ground state.", "The gap of an oxide of Zn, Cd, In or tetravalent Sn in r²SCAN is often half the real one."], "structure": {"cell": {"a": 13.002}, "sites": [["Y", "24c", 0.125, 0, 0.25], ["In", "16a", 0, 0, 0], ["In", "24d", 0.375, 0, 0.25], ["O", "96h", 0.0208, 0.064, 0.6525]], "relaxed_in": "r²SCAN", "starting_structure": "a calculated one from the Alexandria database"}, "values": {"bulk_modulus_GPa": 141, "shear_modulus_GPa": 57.4, "young_modulus_GPa": 152, "poisson_ratio": 0.32, "elastically_stable": true, "elastic_constants_GPa": {"C11": 214, "C12": 105, "C44": 59.3}, "density_g_per_cm3": 6.24, "hydrostatic_bulk_modulus_GPa": 141, "bulk_modulus_bounds_GPa": [141, 141], "shear_modulus_bounds_GPa": [57.3, 57.4], "universal_anisotropy_index": 0.01, "bulk_over_shear_modulus": 2.46, "young_moduli_along_x_y_z_GPa": [145, 145, 145], "linear_compressibilities_along_x_y_z_per_TPa": [2.36, 2.36, 2.36], "longitudinal_sound_speed_km_per_s": 5.91, "transverse_sound_speed_km_per_s": 3.03, "mean_sound_speed_km_per_s": 3.4, "debye_temperature_K": 422, "minimum_lattice_thermal_conductivity_W_per_m_K": 1.2}, "ground_state": {"method": "r²SCAN", "program": "dft", "energy_above_hull_meV_per_atom": 105, "magnetic_order": "none"}, "run_times": {"this_property": ["r²SCAN relaxation in a fixed cell for the elastic constants, 3 runs (80 atoms, 3×3×3 k-mesh): from 13 s (1 step) to 58 s (5 steps) on 16 vCPUs, summing to 1.8 min."]}}